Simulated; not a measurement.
{"formula": "VRh4Zn3", "space_group": "Pmmm", "property": "optical response and colour of a metal", "method": {"name": "r²SCAN", "program": "dft", "known_error": "In our tests on 21 metals, its reflectance near 633 nm missed the measured one by 4 percentage points in the median, but by 19 to 28 in copper, TiN and AuAl₂, and in an earlier test by 38 in VN."}, "notes": ["The spectrum is that of independent particles, without local fields or spin–orbit coupling. The free electrons' damping isn't calculated, but taken as 0.1 eV. The transitions between bands are smeared by 0.1 eV, and their lifetimes, which would smooth peaks and dips, are left out.", "A reflectance is a flat surface's at normal incidence, and the colour is that of its mirror reflection in daylight. They and ε are means over polarisations. The film is free-standing and has that mean ε, and the sunlight is AM1.5G. The sphere is far smaller than the wavelength, and a value for a range is a mean over photon energy.", "These are the figures of the magnetic order that is given, and can change much with that order. The plasma energy and colour can be far off if the moments are false.", "The lowest plasmon is taken as the first energy at which ε₁ rises through zero with an ε₂ under 2, or under 5 if that zero is sharp. The strongest peak of energy loss can lie far higher. Over 8 eV ε₁ often grazes zero, so the plasmon can be many eV wide, and another zero could have counted. Its energy hasn't been tested against measurement."], "caution": "The crystal's structure or ground state is in some doubt; see the notes after the results.", "values": {"unscreened_plasma_energy_of_free_electrons_eV": 3.55, "least_unscreened_plasma_energy_over_polarisations_eV": 2.79, "polarisation_of_plasmon_and_onset": "along b", "lowest_plasmon_eV": 18.73, "interband_onset_eV": null, "reflectance_percent": {"450 nm": 59, "550 nm": 61, "633 nm": 62, "650 nm": 61}, "permittivity_at_633_nm": {"ε1": 1.1, "ε2": 34}, "interband_ε2": {"0.5 eV": 55, "0.75 eV": 37, "1 eV": 37, "1.25 eV": 38, "1.5 eV": 34, "2 eV": 33, "3 eV": 19, "5 eV": 6.0}, "colour_CIELAB": {"L*": 82, "a*": 0, "b*": 2, "C*": 2}, "sunlight_absorbed_by_an_opaque_piece_percent": 39, "daylight_through_a_10_nm_film_percent": 15, "width_of_hyperbolic_range_eV": 0.0, "absorption_of_a_small_sphere_in_water_um2_per_um3": {"400 to 700 nm": 11, "700 to 1350 nm": 3.5}, "mean_interband_ε2_from_800_to_2500_nm": 38}, "structure": {"cell": {"a": 3.07, "b": 4.206, "c": 8.289}, "sites": [["V", "1a", 0, 0, 0], ["Rh", "1f", 0.5, 0.5, 0], ["Rh", "1h", 0.5, 0.5, 0.5], ["Rh", "2s", 0.5, 0, 0.2369], ["Zn", "1c", 0, 0, 0.5], ["Zn", "2r", 0, 0.5, 0.2527]], "relaxed_in": "r²SCAN", "starting_structure": "a calculated one from the Alexandria database"}, "ground_state": {"method": "r²SCAN", "program": "dft", "energy_above_hull_meV_per_atom": 24, "magnetic_order": "ferromagnetic", "kind_of_order_is_decided_in_this_method": false}, "notes_on_the_results": {"notes": ["The free electrons' plasma energy is 3.55 eV (3.6 along a, 4.1 along b and 2.8 along c). The plasmon is given for light polarised along b, where the crystal conducts best. That polarisation's ε₁ first rises through zero at 0.78 eV, but with an ε₂ of 36 that is too damped to count as a plasmon. The lowest zero that is sharp, or has little loss, is the plasmon at 18.73 eV.", "For light polarised along b, the ε₂ of the transitions between bands is already over 1 at 0.3 eV, the lowest energy that is looked at, so no onset is given. A clear window, in which it stays under 1 just above the plasmon, is looked for only where the plasmon lies under 5 eV.", "At 633 nm, by axis, ε is 4.7 + 36i along a, −5.0 + 30i along b and 3.5 + 35i along c. Depending on the polarisation, it reflects 61% along a, 63% along b and 61% along c, a contrast of 2 points.", "The absorption of a small sphere of it in water has no strong, clear peak between 0.5 and 5 eV, but rises to 87 μm² per μm³ by 5 eV. The sphere's plasmon needs ε₁ near −3.5 and a small ε₂.", "From 1.61 eV to 2.17 eV, ε₁ is negative for one polarisation and positive for another, and that is the widest of several such stretches. But to count as hyperbolic it has to be larger in size than ε₂ in both, and no such range is 0.05 eV wide. Within that stretch it comes nearest at 1.94 eV, where ε is 5.4 + 36i along a, −4.7 + 31i along b and 4.0 + 36i along c.", "The remaining notes are on the crystal's structure and ground state.", "Another structure of this formula, one built by analogy with a form of ScRh₄Zn₃, in space group R-3m, lies 22 meV per atom below the crystal.", "The magnetic order is undecided, since the lowest states are too close to rank with confidence. DFT often gives a metal weak moments that the real one lacks, so this one's may not be real."]}, "run_times": {"this_property": ["r²SCAN single point with independent-particle optics (8 atoms, 768 k-points, 59 empty bands, k·p interpolation between the k-points, spin-polarised): 14 min on 16 vCPUs (AMD EPYC)."]}}